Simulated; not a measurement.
{"formula": "AlN", "space_group": "P6_3mc", "property": "lattice thermal conductivity", "of": {"temperature_K": 300}, "method": {"name": "the phonons' Boltzmann equation with three-phonon, four-phonon and isotope scattering, and wave-like tunnelling between branches, on forces from r²SCAN", "program": "The DFT code, phono3py 4.13 and FourPhonon 1.3, with our own scripts for the force constants", "known_error": "In our test of r²SCAN near 300 K on 44 crystals that are bonded in three dimensions, it lay typically 13% above single crystals' measured values and 50% above polycrystals', and one in ten was off by a factor of 2."}, "notes": ["The conductivity is a mean over directions, for the perfect lattice as it is at 0 K, whether or not that survives to this temperature.", "The force constants were fitted to the forces in 108 randomly displaced supercells, with Born charges found by perturbation theory with r²SCAN.", "The strongest bonds set the cubic forces' share, which says little of a loosely held atom.", "The carriers' medians are weighted by the heat that each mode carries, and that of the free path needn't be the product of the other two. These medians follow whichever modes still carry the heat, so more scattering can raise them.", "Branches are counted from the lowest at each wavevector.", "The phonons' mesh has 1,445 wavevectors, and a listed mode's share of the heat is that of all its equivalent wavevectors together. The modes nearest Γ also stand for the longer waves that the mesh misses, so their shares, and those of the lowest frequencies, depend on the mesh.", "The grains' walls are taken to scatter every phonon. The values by axis within one grain have the bulk crystal's tunnelling.", "An element's sites are numbered in the order in which the structure lists them.", "Wavevectors q are in the reciprocal axes of the conventional cell.", "The remaining notes are on the crystal's structure and ground state.", "A crystal with this formula and space group has been made, but this one began from another, predicted structure, and needn't have the same arrangement of atoms.", "The gap in r²SCAN is typically 20 to 30% too narrow, by our tests."], "structure": {"cell": {"a": 3.097, "c": 10.034}, "sites": [["Al", "2a", 0, 0, 0], ["Al", "2b", "1/3", "2/3", 0.2489], ["N", "2a", 0, 0, 0.3105], ["N", "2b", "1/3", "2/3", 0.0605]], "relaxed_in": "r²SCAN", "starting_structure": "a calculated one from the Open Quantum Materials Database"}, "values": {"conductivity_W_per_m_K": 240, "conductivity_by_axis_W_per_m_K": {"a": 260, "b": 260, "c": 200}, "isotopically_pure_conductivity_W_per_m_K": 240, "conductivity_in_100_nm_grains_W_per_m_K": 85, "conductivity_by_axis_within_one_100_nm_grain_W_per_m_K": {"a": 93, "b": 93, "c": 68}, "frequency_below_which_heat_is_carried_in_100_nm_grains_cm-1": {"50%": 279, "90%": 469}, "percent_of_heat_by_the_lowest_three_branches_in_100_nm_grains": 37, "lattice_thermal_diffusivity_mm2_per_s": 100, "isochoric_heat_capacity_MJ_per_m3_K": 2.38, "heat_carriers": {"median_free_path_nm": 190, "median_speed_km_per_s": 5.9, "median_lifetime_ps": 30, "percent_of_heat_capacity_that_carries_half_the_heat": 4.5}, "frequency_below_which_heat_is_carried_cm-1": {"50%": 202, "90%": 391}, "percent_of_heat_by_frequency_cm-1": {"0 to 50": 5, "50 to 100": 16, "100 to 150": 14, "150 to 200": 14, "200 to 250": 15, "250 to 300": 13, "300 to 350": 9, "350 to 400": 5, "400 to 450": 3, "450 to 500": 3, "over 500": 3}, "percent_of_heat_by_branch": {"1": 19, "2": 19, "3": 21, "4": 8, "5": 8, "6": 4, "7 to 24": 21}, "modes_that_carry_the_most_heat": [{"branch": 3, "at": "q = (1/17, 0, 0)", "equivalent_wavevectors": 6, "frequency_cm-1": 82, "speed_km_per_s": 11, "lifetime_ps": 230, "percent_of_heat": 4.3}, {"branch": 3, "at": "q = (1/17, 0, 1/5)", "equivalent_wavevectors": 12, "frequency_cm-1": 105, "speed_km_per_s": 10, "lifetime_ps": 150, "percent_of_heat": 4.2}, {"branch": 2, "at": "q = (1/17, 0, 1/5)", "equivalent_wavevectors": 12, "frequency_cm-1": 70, "speed_km_per_s": 7.2, "lifetime_ps": 160, "percent_of_heat": 2.1}, {"branch": 1, "at": "q = (1/17, 0, 1/5)", "equivalent_wavevectors": 12, "frequency_cm-1": 61, "speed_km_per_s": 6.2, "lifetime_ps": 200, "percent_of_heat": 2.0}, {"branch": 1, "at": "q = (1/17, 0, 0)", "equivalent_wavevectors": 6, "frequency_cm-1": 45, "speed_km_per_s": 6.1, "lifetime_ps": 330, "percent_of_heat": 1.9}, {"branch": 2, "at": "q = (1/17, 0, 0)", "equivalent_wavevectors": 6, "frequency_cm-1": 46, "speed_km_per_s": 6.2, "lifetime_ps": 290, "percent_of_heat": 1.8}, {"branch": 1, "at": "q = (1/17, 1/17, 1/5)", "equivalent_wavevectors": 12, "frequency_cm-1": 91, "speed_km_per_s": 6.5, "lifetime_ps": 130, "percent_of_heat": 1.2}, {"branch": 2, "at": "q = (1/17, 1/17, 1/5)", "equivalent_wavevectors": 12, "frequency_cm-1": 92, "speed_km_per_s": 6.3, "lifetime_ps": 120, "percent_of_heat": 1.1}], "heat_capacity_weighted_anharmonic_linewidth_percent_of_frequency": 0.18, "cubic_forces_at_classical_thermal_displacements_percent_of_harmonic": 12, "four_phonon_percent_of_heat_carrying_phonons_scattering": 2, "tunnelling_percent_of_conductivity": 0}, "measured": ["Measured on AlN (hexagonal, P63mc): thermal conductivity 285 W/(m K).", "Measured on AlN (wurtzite, P63mc): thermal conductivity 2.5 W/(cm K) (single crystal, 300 K).", "Measured on AlN (phase not stated): thermal conductivity 180 W/(m K) (ceramic, sintered with 8% Y2O3, yttrium aluminate second phase).", "Measured on AlN (wurtzite, P63mc): thermal conductivity 260 W/(m K).", "Measured on AlN (2H, P63mc): thermal conductivity 2.85 W/(cm K).", "Measured on AlN (wurtzite, P63mc): thermal conductivity 2.85 W/(cm K) (300 K, highest measured value)."], "ground_state": {"method": "r²SCAN", "program": "dft", "energy_above_hull_meV_per_atom": 13, "magnetic_order": "none"}, "notes_on_the_results": {"notes": ["The conductivity would be 2% higher without four-phonon scattering, and 8% lower in the relaxation-time approximation.", "Our own correction for the longest sound waves, which phono3py's mesh samples poorly, gives 8% of the conductivity.", "By the fitted force constants, the lowest optical mode at Γ is 172 cm⁻¹, moving the atoms mostly perpendicular to c, with 69% of its kinetic energy on Al (63% on Al2) and 31% on N (27% on N1); and the lowest mode of the waves that double the cell, at A, is 97 cm⁻¹, moving the atoms mostly perpendicular to c, with 67% of its kinetic energy on Al (34% on Al2 and 32% on Al1) and 33% on N (17% on N1 and 16% on N2).", "A separate calculation of its harmonic spectrum, by frozen waves, found no imaginary mode at its own wavevectors.", "The remaining notes are on the crystal's structure and ground state.", "The crystal lies 13 meV per atom above another structure of this formula, a measured one (COD 9008860) in space group P6_3mc too but with its atoms arranged differently."]}, "run_times": {"this_property": ["Drawing of randomly displaced supercells: 1 s on 4 vCPUs (AMD EPYC).", "r²SCAN single point, 110 runs: from 6 s (32 atoms, 12 k-points) to 13 s (40 atoms, 12 k-points) on 4 vCPUs (AMD EPYC), summing to 17 min.", "r²SCAN single point, 2 runs (40 atoms, 24 k-points): 6 to 8 s each on 16 vCPUs (AMD EPYC).", "r²SCAN DFPT permittivity and Born charges with their ground state (8 atoms, 192 k-points, further k-points of its own for the field's response): 13 s on 4 vCPUs (AMD EPYC).", "phono3py and FourPhonon, phonon Boltzmann transport with three-phonon scattering and randomly sampled four-phonon processes, after a fit of force constants to given forces (8 atoms, 1,445 three-phonon q-points): 2.9 min on 16 vCPUs (Intel Xeon).", "Together these used 2.0 vCPU-hours."]}}